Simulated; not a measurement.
{"formula": "CoMn2S4", "space_group": "Fd-3m", "property": "orbital make-up of the electronic states", "method": {"name": "r²SCAN, with Löwdin's projections of the states", "program": "our DFT code", "known_error": "In our tests on 61 crystals, our DFT code and VASP agreed within 0.05 eV on a centre and 1 point on a share nine times in ten, but another choice of orbitals often changes a share by 10 to 60% of itself, and typically moves a centre by 0.1 eV, or by 0.3 for an early metal's d and 0.7 for a metal's p."}, "notes": ["Our DFT code projects the states on free atoms' orbitals, made orthogonal by Löwdin's method, and our own script averages over energy, so counts and shares are approximate.", "A shell's centre is the mean energy of the middle 80% of its filled states, over all its element's atoms, and its marks are the means around their 10% and 90% points. Its count includes its share of the bonds, so a formally empty shell has one too.", "Energies are from the Fermi level, and states are counted down to −12 eV, or −17 for S 3p. A shell may have gaps between its marks, so its centre is a mean and needn't be a level. Weight in a distant band can pull a mark far out, and the centre too.", "Densities of states are of both spins, and are converged to about 5%, except beside narrow peaks and in dips. Those at the Fermi level are averaged over about 0.1 eV, so beside a steep edge they take in its tail.", "The rest of the states lies in shells that aren't named, such as most elements' outer s, or in no orbital, as between the atoms. Most metals' empty p shells aren't projected on, so their neighbours' counts and shares take in part of that weight.", "The remaining notes are on the crystal's structure and ground state.", "Without a U, r²SCAN can turn an insulating sulfide or selenide with moments into a metal, as r²SCAN did GaV₄S₈ in our tests, though most such metals had no gap in HSE06 either.", "r²SCAN can give a metal moments that are too large, or that the real one lacks, and can choose the wrong order."], "caution": "The crystal's structure or ground state is in some doubt; see the notes after the results.", "values": {"filled_shells": {"Co 3d": {"electrons_per_atom": 7.5, "centre_eV": -2.66, "lower_mark_eV": -5.0, "upper_mark_eV": -0.7}, "Mn 3d": {"electrons_per_atom": 5.3, "centre_eV": -3.45, "lower_mark_eV": -5.1, "upper_mark_eV": -1.4}, "S 3p": {"electrons_per_atom": 4.8, "centre_eV": -3.78, "lower_mark_eV": -5.8, "upper_mark_eV": -1.4}}, "states_at_the_fermi_level_per_eV_per_atom": 0.34, "mean_states_per_eV_per_atom_in_ranges_from_the_fermi_level": {"−1.5 to 0 eV": 0.51, "−0.3 to 0 eV": 0.42, "0 to 0.3 eV": 0.3, "0 to 1.5 eV": 0.46}, "shares_at_the_fermi_level_percent": {"S 3p": 37, "Co 3d": 33, "Mn 3d": 23, "the rest": 7}, "states_at_the_fermi_level_per_eV_per_atom_of_its_element": {"Co 3d": 0.79, "Mn 3d": 0.27, "S 3p": 0.22}}, "structure": {"origin_choice": 2, "cell": {"a": 9.902}, "sites": [["Co", "8a", 0.125, 0.125, 0.125], ["Mn", "16d", 0.5, 0.5, 0.5], ["S", "32e", 0.2545, 0.2545, 0.2545]], "relaxed_in": "r²SCAN", "starting_structure": "a calculated one, made by putting other elements into a structure from the Materials Project or the Crystallography Open Database and relaxing it with the learned potential PET-OMat"}, "ground_state": {"method": "r²SCAN", "program": "our DFT code", "energy_above_hull_meV_per_atom": 4, "magnetic_order": "ferrimagnetic"}, "notes_on_the_results": {"notes": ["Within 1.5 eV of the Fermi level the density of states, per eV and atom and averaged over about 0.1 eV, is highest (0.91) at the upper end of that range. Within 1.5 eV of the Fermi level it is lowest (0.24) at +0.30 eV.", "The remaining notes are on the crystal's structure and ground state.", "Learned potentials relaxed some other structures of this formula and put them higher, and DFT didn't calculate them, so one may still be lower."]}, "run_times": {"this_property": ["Our DFT code, r²SCAN single point with density of states (14 atoms, 6×6×6 k-mesh, 12×12×12 k-mesh for the density of states, spin-polarised): 30 s on 16 vCPUs (AMD EPYC)."]}}